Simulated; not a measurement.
{"series": "Loss of an alkene from OiPr in In(OiPr)Z2, in the gas", "what_changes": "the ligand Z, which stays", "about": "These values are gathered from the members' own records, and the series may have further members that aren't given here. A pair of members is compared in the methods that have both. The methods disagree on it if two put it in opposite orders, each by more than any stated margin, and it's otherwise too close to tell if one is within that margin. Signs are counted likewise. A percentage is null where the mean size is within the margin. Agreement between methods doesn't show that they're right.", "quantities": [{"quantity": "the reaction's enthalpy at 298 K, in kJ/mol", "methods_and_checks": ["Single points, in Gaussian bases, on PBE0-D3(BJ) structures, with shared vibrational and spin–orbit terms. CCSD(T) is in a triple-zeta basis, with MP2's correction to quadruple zeta. A member may never have been made. The check that follows covers only the members that are marked as within it. On 16 measured enthalpies of reductive elimination (of H2, CH4, SiH4 or a halogen, mostly from groups 13 and 14), ωB97M-V is off by a mean of 11 kJ/mol (3.7%), and passes the marks that were set beforehand."], "members": [{"member": "InH2(OiPr) (Z = H)", "ωB97M-V": 56.3, "PBE0-D3(BJ)": 65.4, "r²SCAN-D4": 61.6, "ωB97M(2)": 59.3, "CCSD(T)": 55.2}, {"member": "InMe2(OiPr) (Z = Me)", "ωB97M-V": 58.3, "PBE0-D3(BJ)": 66.9, "r²SCAN-D4": 63.1, "ωB97M(2)": 60.6, "CCSD(T)": 56.9}, {"member": "In(OiPr)3 (Z = OiPr, isopropoxo)", "ωB97M-V": 63.5, "PBE0-D3(BJ)": 71.5, "r²SCAN-D4": 68.8, "ωB97M(2)": 65.7, "CCSD(T)": 61.5}], "agreement": {"margin": 4.0, "all methods": {"on_each_member's_sign": {"agree": 3, "disagree": 0}, "on_each_pair's_order": {"agree": 2, "disagree": 0, "too_close_to_tell": 1}}, "PBE0-D3(BJ) against ωB97M-V": {"on_each_member's_sign": {"agree": 3, "disagree": 0}, "on_each_pair's_order": {"agree": 2, "disagree": 0, "too_close_to_tell": 1}, "mean_difference": 8.57, "mean_absolute_difference_as_percent_of_the_mean_size": 14.4, "mean_absolute_difference_in_changes_between_members_as_percent_of_their_mean_size": 15.3}, "r²SCAN-D4 against ωB97M-V": {"on_each_member's_sign": {"agree": 3, "disagree": 0}, "on_each_pair's_order": {"agree": 2, "disagree": 0, "too_close_to_tell": 1}, "mean_difference": 5.13, "mean_absolute_difference_as_percent_of_the_mean_size": 8.6, "mean_absolute_difference_in_changes_between_members_as_percent_of_their_mean_size": 6.9}, "ωB97M(2) against ωB97M-V": {"on_each_member's_sign": {"agree": 3, "disagree": 0}, "on_each_pair's_order": {"agree": 2, "disagree": 0, "too_close_to_tell": 1}, "mean_difference": 2.5, "mean_absolute_difference_as_percent_of_the_mean_size": 4.2, "mean_absolute_difference_in_changes_between_members_as_percent_of_their_mean_size": 11.1}, "CCSD(T) against ωB97M-V": {"on_each_member's_sign": {"agree": 3, "disagree": 0}, "on_each_pair's_order": {"agree": 2, "disagree": 0, "too_close_to_tell": 1}, "mean_difference": -1.5, "mean_absolute_difference_as_percent_of_the_mean_size": 2.5, "mean_absolute_difference_in_changes_between_members_as_percent_of_their_mean_size": 12.5}}}, {"quantity": "the saddle point's enthalpy over the separate reactants at 298 K, in kJ/mol", "methods_and_checks": ["Single points, in Gaussian bases, on PBE0-D3(BJ) structures, with shared vibrational and spin–orbit terms. CCSD(T) is in a triple-zeta basis, with MP2's correction to quadruple zeta. A member may never have been made. The check that follows covers only the members that are marked as within it. A check on 9 measured activation energies (of β-hydride elimination from alkyls of B, Al and Ga, and of the decay of SiH4, Si2H6 and GeH4) missed its marks, as only 5 gave a saddle in PBE0. With ωB97M-V added for such saddles, 9 of the same cases give one, and ωB97M-V is off by a mean of 10 kJ/mol (6.3%), and most on Si2H6, whose saddle lies under its products. Its changes between like molecules are 83% off, and too few are clear for a verdict."], "members": [{"member": "InH2(OiPr) (Z = H)", "ωB97M-V": 251.1, "PBE0-D3(BJ)": 243.3, "r²SCAN-D4": 233.5, "ωB97M(2)": 253.3, "CCSD(T)": 254.1}, {"member": "InMe2(OiPr) (Z = Me)", "ωB97M-V": 250.3, "PBE0-D3(BJ)": 242.9, "r²SCAN-D4": 235.6, "ωB97M(2)": 253.0, "CCSD(T)": 253.3}, {"member": "In(OiPr)3 (Z = OiPr, isopropoxo)", "ωB97M-V": 253.8, "PBE0-D3(BJ)": 242.9, "r²SCAN-D4": 229.4, "ωB97M(2)": 253.1, "CCSD(T)": 254.2}], "agreement": {"margin": 4.0, "all methods": {"on_each_member's_sign": {"agree": 3, "disagree": 0}, "on_each_pair's_order": {"agree": 0, "disagree": 0, "too_close_to_tell": 3}}, "PBE0-D3(BJ) against ωB97M-V": {"on_each_member's_sign": {"agree": 3, "disagree": 0}, "on_each_pair's_order": {"agree": 0, "disagree": 0, "too_close_to_tell": 3}, "mean_difference": -8.7, "mean_absolute_difference_as_percent_of_the_mean_size": 3.5, "mean_absolute_difference_in_changes_between_members_as_percent_of_their_mean_size": null}, "r²SCAN-D4 against ωB97M-V": {"on_each_member's_sign": {"agree": 3, "disagree": 0}, "on_each_pair's_order": {"agree": 0, "disagree": 0, "too_close_to_tell": 3}, "mean_difference": -18.9, "mean_absolute_difference_as_percent_of_the_mean_size": 7.5, "mean_absolute_difference_in_changes_between_members_as_percent_of_their_mean_size": null}, "ωB97M(2) against ωB97M-V": {"on_each_member's_sign": {"agree": 3, "disagree": 0}, "on_each_pair's_order": {"agree": 0, "disagree": 0, "too_close_to_tell": 3}, "mean_difference": 1.4, "mean_absolute_difference_as_percent_of_the_mean_size": 0.7, "mean_absolute_difference_in_changes_between_members_as_percent_of_their_mean_size": null}, "CCSD(T) against ωB97M-V": {"on_each_member's_sign": {"agree": 3, "disagree": 0}, "on_each_pair's_order": {"agree": 0, "disagree": 0, "too_close_to_tell": 3}, "mean_difference": 2.13, "mean_absolute_difference_as_percent_of_the_mean_size": 0.8, "mean_absolute_difference_in_changes_between_members_as_percent_of_their_mean_size": null}}}]}